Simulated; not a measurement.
{"formula": "TaMnNiPt", "space_group": "Pmmm", "property": "orbital make-up of the electronic states", "method": {"name": "r²SCAN, with Löwdin's projections of the states", "program": "our DFT code", "known_error": "In our tests on 61 crystals, our DFT code and VASP agreed within 0.05 eV on a centre and 1 point on a share nine times in ten, but another choice of orbitals often changes a share by 10 to 60% of itself, and typically moves a centre by 0.1 eV, or by 0.3 for an early metal's d and 0.7 for a metal's p."}, "notes": ["Our DFT code projects the states on free atoms' orbitals, made orthogonal by Löwdin's method, and our own script averages over energy, so counts and shares are approximate.", "A shell's centre is the mean energy of the middle 80% of its filled states, over all its element's atoms, and its marks are the means around their 10% and 90% points. Its count includes its share of the bonds, so a formally empty shell has one too.", "Energies are from the Fermi level, and states are counted down to −12 eV, or −17 for Ta 5d. A shell may have gaps between its marks, so its centre is a mean and needn't be a level. Weight in a distant band can pull a mark far out, and the centre too.", "Densities of states are of both spins, and are converged to about 5%, except beside narrow peaks and in dips. Those at the Fermi level are averaged over about 0.1 eV, so beside a steep edge they take in its tail.", "The rest of the states lies in shells that aren't named, such as most elements' outer s, or in no orbital, as between the atoms. Most metals' empty p shells aren't projected on, so their neighbours' counts and shares take in part of that weight.", "These states are calculated without spin–orbit coupling, which would split Pt 5d and Ta 5d.", "The remaining notes are on the crystal's structure and ground state.", "r²SCAN can give a metal moments that are too large, or that the real one lacks, and can choose the wrong order."], "values": {"filled_shells": {"Ta 5d": {"electrons_per_atom": 4.1, "centre_eV": -3.36, "lower_mark_eV": -6.1, "upper_mark_eV": -0.8}, "Mn 3d": {"electrons_per_atom": 5.8, "centre_eV": -2.53, "lower_mark_eV": -5.0, "upper_mark_eV": -0.8}, "Ni 3d": {"electrons_per_atom": 8.8, "centre_eV": -2.32, "lower_mark_eV": -4.2, "upper_mark_eV": -1.2}, "Pt 5d": {"electrons_per_atom": 8.9, "centre_eV": -4.65, "lower_mark_eV": -6.1, "upper_mark_eV": -2.0}}, "states_at_the_fermi_level_per_eV_per_atom": 0.29, "mean_states_per_eV_per_atom_in_ranges_from_the_fermi_level": {"−1.5 to 0 eV": 0.75, "−0.3 to 0 eV": 0.32, "0 to 0.3 eV": 0.33, "0 to 1.5 eV": 0.87}, "shares_at_the_fermi_level_percent": {"Ta 5d": 28, "Mn 3d": 27, "Ni 3d": 24, "Pt 5d": 11, "the rest": 10}, "states_at_the_fermi_level_per_eV_per_atom_of_its_element": {"Ta 5d": 0.32, "Mn 3d": 0.32, "Ni 3d": 0.27, "Pt 5d": 0.13}}, "structure": {"cell": {"a": 3.695, "b": 3.816, "c": 3.913}, "sites": [["Ta", "1a", 0, 0, 0], ["Mn", "1f", 0.5, 0.5, 0], ["Ni", "1d", 0.5, 0, 0.5], ["Pt", "1g", 0, 0.5, 0.5]], "relaxed_in": "r²SCAN", "starting_structure": "a calculated one from the Alexandria database"}, "ground_state": {"method": "r²SCAN", "program": "our DFT code", "energy_above_hull_meV_per_atom": 93, "magnetic_order": "ferrimagnetic"}, "notes_on_the_results": {"notes": ["Within 1.5 eV of the Fermi level the density of states, per eV and atom and averaged over about 0.1 eV, is highest (1.50) at the lower end of that range. Within 1.5 eV of the Fermi level it is lowest (0.29) at the Fermi level."]}, "run_times": {"this_property": ["Our DFT code, r²SCAN single point with density of states (4 atoms, 810 k-points, 5,202-point k-mesh for the density of states, spin-polarised): 35 s on 16 vCPUs (AMD EPYC)."]}}